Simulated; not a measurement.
{"material": "Nb₆C₅ on Ga₂AsSb(110)", "family": "metallic compounds on III–V and II–VI semiconductors", "design": {"semiconductor": "Ga2AsSb", "face": "(110)", "contact": "Nb6C5"}, "name": "Nb₆C₅ on Ga₂AsSb(110)", "semiconductor": "Ga2AsSb", "semiconductor_face": "(110)", "contact": "Nb6C5", "contact_structure": "relaxed from COD 1536531", "contact_space_group": "C2/m", "spin": "none, so any magnetic order is left out", "terminating_element": null, "segregated_element": null, "method": "Periodic cells of alternating semiconductor and contact, each with two interfaces and its own orientation of the contact, which takes the strain. The learned potential PET-MAD chose each cell's endings and arrangement. Our DFT code then relaxed all but the semiconductor's middle in r²SCAN (PAW, 480 eV). A barrier joins r²SCAN's Fermi level to the bulk's HSE06 band edges through the electrostatic potential in that middle, with spin–orbit coupling in the valence edge. It and the interface energy are means of the cell's two interfaces. The interface energy is against the bulk semiconductor and the strained contact, whose strain energy is the learned potential's, at the chemical potentials given, which are in the middle of any range that is left free, and against the pure element for any added atoms. That with no reservoir has each cell at the potentials that favour it least, of those that the two crystals allow with the difference between the two mixed elements held as given. A relaxation has settled once its forces are under 0.12 eV/Å and the next step promises under 0.03 eV, or once they are under 0.35 eV/Å and two steps have gained under 0.03 eV.", "check_against_measurements": {"summary": "This method failed its comparison with measurements on such contacts. Against 47 published barriers of cleanly laid contacts on III–V crystals, nearly all pure metals and two on an antimony-covered face, it was 0.30 eV off (root mean square), and 0.19 eV too low on average. The difference between two contacts on one crystal was 0.22 eV off, which is worse than the 0.17 eV of predicting none, though the difference between two semiconductors under one metal did beat that. These compounds, the ordered alloys and interface energies are unchecked. So these values are this method's, and aren't known to be a real contact's.", "properties": {}}, "notes": ["arsenic's chemical potential is against its layers as r²SCAN relaxed them, which lie much further apart than in grey arsenic", "every interface is clean and at 0 K; the search lets the outer 3 to 4 Å of each crystal mix, which for a reactive metal can take up most or all of the contact, as that may be only 11 Å thick", "the search is short and can miss the lowest arrangement, and the barriers have no image lowering or band bending", "the k-mesh is shifted to leave out the zone's centre, so states at a band's very edge aren't sampled; a negative barrier means that the Fermi level lies in the band, and its size is rough", "VASP supplied the band edges' small steps from the k-mesh to the true extrema, and the spin–orbit shift", "the two mixed elements' chemical potentials differ as the energies of formation of GaAs and GaSb do, or as nearly as the contact allows", "Ga₂AsSb is an ordered crystal, which stands for the alloy with equal parts", "a parent compound's calculated gap is 0.2 to 0.4 eV too narrow, so this crystal's is probably narrower than the real alloy's"], "caution": "Some of these results are doubtful; see the notes after them.", "electron_barrier_eV": 0.01, "hole_barrier_eV": 0.4, "hse06_band_gap_eV": 0.41, "interface_energy_J_per_m2": 1.45, "interface_energy_with_no_reservoir_J_per_m2": 1.98, "values_are": "means over the cells", "cells_without_a_result": 0, "barrier_standard_error_eV": 0.1, "barrier_standard_error_is": "from the 0.14 eV by which such a contact's cells usually scatter", "chemical_potentials_against_the_elements_eV": {"Ga": -0.2, "As": -0.63, "Sb": -0.2, "Nb": -0.69, "C": -0.83}, "cells": [{"contact_face": "(11-1)", "contact_strains_percent": [4.0, -4.6], "area_angstrom2": 98.6, "formula": "C48As27Ga50Nb67Sb24", "electron_barrier_eV": 0.02, "hole_barrier_eV": 0.39, "interface_energy_J_per_m2": 1.4, "rough_electron_barriers_at_the_semiconductors_upper_and_lower_faces_from_the_field_in_its_middle_eV": [0.11, -0.08], "k_mesh": [4, 2, 1], "largest_force_eV_per_angstrom": 0.062, "relaxation_settled": true, "thickest_mixed_layer_angstrom": 0.5, "contact_atoms": 115, "contact_atoms_over_3.6_angstrom_from_the_semiconductors": 77, "structure_from_the_learned_potential": {"lattice_angstrom": [[4.176, 5.905, 0.0], [-12.527, 5.905, 0.0], [-2.414, 3.345, 40.534]], "species": ["Nb", "Nb", "Nb", "Nb", "Nb", "Nb", "C", "C", "C", "C", "C", "C", "Nb", "Nb", "Nb", "Nb", "Nb", "Nb", "C", "C", "C", "Nb", "Nb", "Nb", "Nb", "Nb", "Nb", "Ga", "As", "As", "Ga", "Ga", "As", "Ga", "Sb", "Sb", "Sb", "Ga", "Ga", "Ga", "Sb", "As", "Ga", "As", "As", "Ga", "As", "Ga", "Ga", "Ga", "Ga", "Ga", "Ga", "Sb", "Sb", "Sb", "Sb", "As", "Ga", "As", "Ga", "As", "Ga", "As", "Ga", "Ga", "Sb", "Ga", "Sb", "Ga", "Sb", "Ga", "Sb", "As", "Ga", "As", "Ga", "As", "Ga", "As", "Ga", "Ga", "Sb", "Ga", "Sb", "Ga", "Sb", "Ga", "Sb", "As", "Ga", "As", "Ga", "As", "Ga", "As", "Ga", "Ga", "Sb", "Ga", "Sb", "Ga", "Sb", "Ga", "Sb", "As", "As", "As", "Ga", "As", "Ga", "Ga", "Ga", "Sb", "Ga", "Ga", "Sb", "Ga", "Ga", "Sb", "Sb", "As", "As", "Ga", "As", "Nb", "Ga", "Ga", "As", "Nb", "Nb", "Nb", "Nb", "Nb", "Nb", "C", "C", "C", "Nb", "Nb", "Nb", "Nb", "Nb", "Nb", "C", "C", "C", "C", "C", "C", "Nb", "Nb", "Nb", "Nb", "Nb", "Nb", "C", "C", "C", "C", "C", "C", "Nb", "Nb", "Nb", "Nb", "Nb", "Nb", "C", "C", "C", "Nb", "Nb", "Nb", "Nb", "Nb", "Nb", "C", "C", "C", "C", "C", "C", "Nb", "Nb", "Nb", "Nb", "Nb", "Nb", "C", "C", "C", "C", "C", "C", "Nb", "Nb", "Nb", "Nb", "Nb", "Nb", "C", "C", "C", "Nb", "Nb", "Nb", "Nb", "Nb", "Nb", "C", "C", "C", "C", "C", "C"], "cartesian_positions_angstrom": [[-5.002, 4.636, -17.12], [-6.382, 10.552, -17.1], [0.573, 4.639, -17.061], [-11.188, 7.639, -16.921], [-0.058, 7.609, -16.914], [-5.623, 7.615, -16.921], [-1.877, 8.662, -16.308], [-6.712, 5.732, -16.286], [-0.46, 2.799, -16.26], [-8.081, 11.639, -16.248], [-7.41, 8.674, -16.238], [-1.141, 5.714, -16.222], [2.646, 6.862, -15.759], [-8.548, 6.826, -15.712], [-3.616, 9.745, -15.737], [-2.968, 6.798, -15.701], [-2.247, 3.806, -15.637], [-9.148, 9.701, -15.629], [-10.279, 7.904, -14.958], [-4.708, 7.83, -14.937], [-3.368, 1.951, -14.911], [-5.139, 3.013, -14.379], [-5.849, 6.063, -14.386], [-11.324, 6.068, -14.371], [-6.388, 8.992, -14.333], [-0.299, 6.098, -14.301], [0.521, 3.047, -14.305], [2.148, 5.183, -13.69], [-3.544, 5.003, -13.596], [-8.888, 5.173, -13.583], [-1.85, 2.216, -13.321], [-3.622, 8.696, -13.298], [-8.313, 9.932, -12.878], [-0.121, 4.898, -11.834], [-1.726, 7.608, -11.768], [-6.181, 7.538, -11.729], [-10.756, 7.704, -11.716], [-3.925, 6.022, -11.37], [-8.479, 6.189, -11.35], [-8.414, 11.804, -11.158], [1.696, 7.042, -11.078], [-8.336, 4.534, -9.458], [-2.001, 9.102, -9.527], [-4.09, 4.54, -9.366], [-0.082, 4.342, -9.375], [-6.193, 8.985, -9.46], [-8.338, 10.258, -9.274], [-10.491, 8.95, -9.39], [-2.136, 3.022, -9.259], [-0.06, 5.816, -7.311], [-8.33, 5.806, -7.301], [-8.34, 11.678, -7.262], [-4.146, 5.858, -7.264], [-2.084, 7.476, -7.401], [-6.243, 7.4, -7.352], [-10.44, 7.355, -7.317], [-2.103, 1.407, -7.234], [-8.351, 4.429, -5.22], [-6.264, 8.96, -5.22], [-4.176, 4.429, -5.22], [-6.264, 3.055, -5.22], [-8.351, 10.334, -5.22], [2.088, 3.055, -5.22], [0.0, 4.429, -5.22], [-2.088, 3.055, -5.22], [-8.351, 5.803, -3.132], [-6.264, 7.381, -3.132], [-4.176, 5.803, -3.132], [-2.088, 7.381, -3.132], [-8.351, 11.708, -3.132], [-10.439, 7.381, -3.132], [0.0, 5.803, -3.132], [-2.088, 1.476, -3.132], [-8.351, 4.429, -1.044], [-6.264, 8.96, -1.044], [-4.176, 4.429, -1.044], [-6.264, 3.055, -1.044], [-8.351, 10.334, -1.044], [2.088, 3.055, -1.044], [0.0, 4.429, -1.044], [-2.088, 3.055, -1.044], [-8.351, 5.803, 1.044], [-6.264, 7.381, 1.044], [-4.176, 5.803, 1.044], [-2.088, 7.381, 1.044], [-8.351, 11.708, 1.044], [-10.439, 7.381, 1.044], [0.0, 5.803, 1.044], [-2.088, 1.476, 1.044], [-8.351, 4.429, 3.132], [-6.264, 8.96, 3.132], [-4.176, 4.429, 3.132], [-6.264, 3.055, 3.132], [-8.351, 10.334, 3.132], [2.088, 3.055, 3.132], [0.0, 4.429, 3.132], [-2.088, 3.055, 3.132], [-8.351, 5.803, 5.22], [-6.264, 7.381, 5.22], [-4.176, 5.803, 5.22], [-2.088, 7.381, 5.22], [-8.351, 11.708, 5.22], [-10.439, 7.381, 5.22], [0.0, 5.803, 5.22], [-2.088, 1.476, 5.22], [-4.183, 4.449, 7.2], [-8.338, 10.162, 7.275], [0.015, 4.423, 7.318], [-6.306, 3.206, 7.187], [-8.39, 4.513, 7.333], [-2.07, 3.181, 7.178], [-6.213, 8.861, 7.463], [-10.488, 8.819, 7.472], [-2.093, 1.309, 8.908], [-4.21, 5.856, 9.185], [-8.382, 11.597, 9.235], [-2.106, 7.53, 9.264], [-8.318, 5.981, 9.371], [-0.003, 5.723, 9.488], [-6.183, 7.496, 9.821], [-10.567, 7.321, 9.852], [-3.588, 4.226, 10.919], [2.923, 4.637, 11.274], [-2.294, 1.97, 11.327], [-8.35, 4.508, 11.362], [-1.717, 6.012, 11.581], [-2.605, 8.66, 11.752], [-7.742, 9.226, 12.069], [-0.576, 3.625, 12.122], [-10.746, 8.479, 12.713], [0.983, 5.634, 12.757], [-5.391, 8.426, 12.777], [-10.247, 5.579, 12.811], [-4.597, 5.622, 12.851], [-4.276, 2.7, 12.974], [-11.943, 6.713, 13.354], [-6.402, 6.588, 13.388], [-0.838, 6.586, 13.453], [-7.456, 4.763, 14.008], [-8.863, 10.769, 14.055], [-1.221, 1.836, 14.116], [-1.945, 4.746, 14.204], [-8.157, 7.632, 14.172], [-2.66, 7.62, 14.218], [-9.238, 5.804, 14.666], [1.901, 5.872, 14.69], [-3.066, 2.871, 14.726], [-9.954, 8.814, 14.676], [-4.417, 8.779, 14.704], [-3.711, 5.81, 14.786], [0.056, 6.874, 15.372], [-11.053, 6.925, 15.334], [-5.516, 6.896, 15.385], [-6.116, 9.873, 15.5], [0.857, 3.984, 15.515], [-4.754, 3.967, 15.583], [-7.249, 7.987, 16.085], [-1.682, 7.96, 16.137], [-0.275, 2.097, 16.058], [-7.961, 10.966, 16.065], [-6.6, 5.03, 16.084], [-1.019, 5.029, 16.135], [-8.981, 9.139, 16.665], [-3.426, 9.119, 16.701], [-2.04, 3.192, 16.738], [-8.298, 6.105, 16.736], [-2.736, 6.106, 16.813], [2.856, 6.133, 16.732], [1.708, 4.239, 17.43], [-5.259, 10.134, 17.436], [-3.865, 4.217, 17.495], [0.55, 2.344, 18.126], [-6.417, 8.247, 18.128], [-0.85, 8.241, 18.169], [-7.11, 11.147, 18.162], [-5.724, 5.236, 18.2], [-0.148, 5.238, 18.191], [-8.101, 9.329, 18.791], [-6.717, 3.416, 18.817], [-1.137, 3.416, 18.815], [-0.488, 0.473, 18.8], [-7.453, 6.375, 18.805], [-1.876, 6.368, 18.847], [2.574, 4.485, 19.34], [-8.569, 4.478, 19.35], [-2.992, 4.474, 19.392], [-9.14, 7.478, 19.598], [-3.572, 7.475, 19.632], [-2.178, 1.566, 19.618], [-10.258, 5.577, 20.142], [-4.691, 5.575, 20.17], [0.888, 5.578, 20.169], [1.534, 2.632, 20.154], [-5.426, 8.534, 20.17], [-4.033, 2.626, 20.192], [-11.984, 6.716, 20.778], [-6.421, 6.715, 20.788], [-0.846, 6.716, 20.812], [-7.112, 9.619, 20.824], [-5.727, 3.71, 20.855], [-0.15, 3.712, 20.836], [-1.308, 1.82, 21.522], [-8.273, 7.726, 21.504], [-2.7, 7.729, 21.542], [1.731, 5.846, 22.224], [-9.407, 5.83, 22.197], [-3.843, 5.849, 22.22], [-10.104, 8.751, 22.254], [-4.535, 8.741, 22.283], [-3.144, 2.834, 22.284], [-11.126, 6.906, 22.844], [-5.554, 6.911, 22.898], [0.023, 6.922, 22.904], [0.673, 3.977, 22.888], [-6.286, 9.871, 22.89], [-4.905, 3.966, 22.883]]}, "structure_relaxed_in_r2scan": {"lattice_angstrom": [[4.176, 5.905, 0.0], [-12.527, 5.905, 0.0], [-2.397, 3.306, 40.503]], "species": ["Nb", "Nb", "Nb", "Nb", "Nb", "Nb", "C", "C", "C", "C", "C", "C", "Nb", "Nb", "Nb", "Nb", "Nb", "Nb", "C", "C", "C", "Nb", "Nb", "Nb", "Nb", "Nb", "Nb", "Ga", "As", "As", "Ga", "Ga", "As", "Ga", "Sb", "Sb", "Sb", "Ga", "Ga", "Ga", "Sb", "As", "Ga", "As", "As", "Ga", "As", "Ga", "Ga", "Ga", "Ga", "Ga", "Ga", "Sb", "Sb", "Sb", "Sb", "As", "Ga", "As", "Ga", "As", "Ga", "As", "Ga", "Ga", "Sb", "Ga", "Sb", "Ga", "Sb", "Ga", "Sb", "As", "Ga", "As", "Ga", "As", "Ga", "As", "Ga", "Ga", "Sb", "Ga", "Sb", "Ga", "Sb", "Ga", "Sb", "As", "Ga", "As", "Ga", "As", "Ga", "As", "Ga", "Ga", "Sb", "Ga", "Sb", "Ga", "Sb", "Ga", "Sb", "As", "As", "As", "Ga", "As", "Ga", "Ga", "Ga", "Sb", "Ga", "Ga", "Sb", "Ga", "Ga", "Sb", "Sb", "As", "As", "Ga", "As", "Nb", "Ga", "Ga", "As", "Nb", "Nb", "Nb", "Nb", "Nb", "Nb", "C", "C", "C", "Nb", "Nb", "Nb", "Nb", "Nb", "Nb", "C", "C", "C", "C", "C", "C", "Nb", "Nb", "Nb", "Nb", "Nb", "Nb", "C", "C", "C", "C", "C", "C", "Nb", "Nb", "Nb", "Nb", "Nb", "Nb", "C", "C", "C", "Nb", "Nb", "Nb", "Nb", "Nb", "Nb", "C", "C", "C", "C", "C", "C", "Nb", "Nb", "Nb", "Nb", "Nb", "Nb", "C", "C", "C", "C", "C", "C", "Nb", "Nb", "Nb", "Nb", "Nb", "Nb", "C", "C", "C", "Nb", "Nb", "Nb", "Nb", "Nb", "Nb", "C", "C", "C", "C", "C", "C"], "cartesian_positions_angstrom": [[-4.987, 4.683, -17.115], [-6.362, 10.616, -17.088], [0.596, 4.697, -17.058], [-11.174, 7.701, -16.901], [-0.053, 7.659, -16.895], [-5.634, 7.669, -16.897], [-1.884, 8.703, -16.275], [-6.691, 5.787, -16.291], [-0.47, 2.866, -16.213], [-8.069, 11.722, -16.234], [-7.402, 8.727, -16.214], [-1.123, 5.765, -16.189], [2.632, 6.931, -15.696], [-8.547, 6.876, -15.694], [-3.629, 9.796, -15.725], [-2.999, 6.824, -15.678], [-2.288, 3.854, -15.577], [-9.118, 9.772, -15.576], [-10.274, 7.973, -14.991], [-4.736, 7.858, -14.964], [-3.401, 1.993, -14.946], [-5.162, 3.041, -14.361], [-5.829, 6.061, -14.39], [-11.314, 6.143, -14.352], [-6.374, 9.048, -14.318], [-0.296, 6.154, -14.289], [0.551, 3.145, -14.277], [2.182, 5.274, -13.596], [-3.588, 5.024, -13.562], [-8.884, 5.223, -13.626], [-1.622, 2.258, -13.141], [-3.658, 8.718, -13.246], [-8.306, 9.983, -12.875], [-0.239, 4.646, -11.968], [-1.667, 7.567, -11.812], [-6.165, 7.504, -11.712], [-10.747, 7.654, -11.72], [-3.9, 6.02, -11.332], [-8.47, 6.146, -11.351], [-8.466, 11.812, -11.097], [1.604, 6.985, -11.078], [-8.318, 4.488, -9.458], [-1.977, 9.06, -9.546], [-4.09, 4.52, -9.331], [-0.112, 4.347, -9.441], [-6.199, 8.975, -9.47], [-8.365, 10.226, -9.253], [-10.545, 8.936, -9.402], [-2.147, 2.987, -9.277], [-0.062, 5.798, -7.332], [-8.322, 5.779, -7.317], [-8.341, 11.673, -7.261], [-4.143, 5.856, -7.254], [-2.076, 7.469, -7.397], [-6.249, 7.395, -7.353], [-10.436, 7.344, -7.324], [-2.102, 1.404, -7.234], [-8.351, 4.429, -5.22], [-6.264, 8.96, -5.22], [-4.176, 4.429, -5.22], [-6.264, 3.055, -5.22], [-8.351, 10.334, -5.22], [2.088, 3.055, -5.22], [0.0, 4.429, -5.22], [-2.088, 3.055, -5.22], [-8.351, 5.803, -3.132], [-6.264, 7.381, -3.132], [-4.176, 5.803, -3.132], [-2.088, 7.381, -3.132], [-8.351, 11.708, -3.132], [-10.439, 7.381, -3.132], [0.0, 5.803, -3.132], [-2.088, 1.476, -3.132], [-8.351, 4.429, -1.044], [-6.264, 8.96, -1.044], [-4.176, 4.429, -1.044], [-6.264, 3.055, -1.044], [-8.351, 10.334, -1.044], [2.088, 3.055, -1.044], [0.0, 4.429, -1.044], [-2.088, 3.055, -1.044], [-8.351, 5.803, 1.044], [-6.264, 7.381, 1.044], [-4.176, 5.803, 1.044], [-2.088, 7.381, 1.044], [-8.351, 11.708, 1.044], [-10.439, 7.381, 1.044], [0.0, 5.803, 1.044], [-2.088, 1.476, 1.044], [-8.351, 4.429, 3.132], [-6.264, 8.96, 3.132], [-4.176, 4.429, 3.132], [-6.264, 3.055, 3.132], [-8.351, 10.334, 3.132], [2.088, 3.055, 3.132], [0.0, 4.429, 3.132], [-2.088, 3.055, 3.132], [-8.351, 5.803, 5.22], [-6.264, 7.381, 5.22], [-4.176, 5.803, 5.22], [-2.088, 7.381, 5.22], [-8.351, 11.708, 5.22], [-10.439, 7.381, 5.22], [0.0, 5.803, 5.22], [-2.088, 1.476, 5.22], [-4.194, 4.423, 7.163], [-8.352, 10.177, 7.257], [0.021, 4.444, 7.305], [-6.31, 3.192, 7.183], [-8.391, 4.501, 7.311], [-2.061, 3.194, 7.166], [-6.23, 8.867, 7.471], [-10.497, 8.817, 7.491], [-2.082, 1.37, 8.942], [-4.24, 5.848, 9.138], [-8.387, 11.605, 9.235], [-2.154, 7.486, 9.227], [-8.303, 5.962, 9.351], [0.016, 5.74, 9.45], [-6.192, 7.52, 9.844], [-10.544, 7.297, 9.863], [-3.586, 4.282, 10.915], [2.902, 4.654, 11.253], [-2.359, 1.885, 11.393], [-8.342, 4.523, 11.373], [-1.642, 5.954, 11.598], [-2.736, 8.512, 11.659], [-7.755, 9.241, 12.026], [-0.602, 3.592, 12.141], [-10.72, 8.494, 12.712], [1.01, 5.587, 12.793], [-5.401, 8.446, 12.781], [-10.241, 5.624, 12.825], [-4.585, 5.699, 12.843], [-4.342, 2.715, 12.948], [-11.938, 6.719, 13.424], [-6.402, 6.625, 13.438], [-0.814, 6.599, 13.47], [-7.45, 4.774, 14.012], [-8.871, 10.742, 14.06], [-1.218, 1.831, 14.135], [-1.94, 4.734, 14.216], [-8.178, 7.647, 14.177], [-2.656, 7.612, 14.219], [-9.242, 5.813, 14.696], [1.898, 5.868, 14.726], [-3.105, 2.874, 14.706], [-9.976, 8.819, 14.71], [-4.416, 8.782, 14.712], [-3.713, 5.809, 14.78], [0.06, 6.88, 15.363], [-11.062, 6.927, 15.352], [-5.521, 6.898, 15.396], [-6.129, 9.883, 15.534], [0.841, 3.98, 15.566], [-4.764, 3.967, 15.597], [-7.259, 7.99, 16.081], [-1.688, 7.976, 16.133], [-0.278, 2.092, 16.076], [-7.964, 10.961, 16.074], [-6.587, 5.033, 16.096], [-1.014, 5.032, 16.142], [-8.973, 9.14, 16.674], [-3.423, 9.129, 16.701], [-2.032, 3.204, 16.738], [-8.28, 6.109, 16.738], [-2.726, 6.115, 16.803], [2.87, 6.141, 16.737], [1.703, 4.25, 17.448], [-5.265, 10.145, 17.444], [-3.866, 4.221, 17.492], [0.532, 2.345, 18.139], [-6.429, 8.246, 18.135], [-0.86, 8.237, 18.174], [-7.121, 11.146, 18.186], [-5.734, 5.239, 18.216], [-0.158, 5.244, 18.207], [-8.106, 9.328, 18.8], [-6.718, 3.419, 18.829], [-1.148, 3.421, 18.82], [-0.483, 0.482, 18.81], [-7.447, 6.38, 18.814], [-1.876, 6.376, 18.853], [2.574, 4.493, 19.339], [-8.575, 4.481, 19.342], [-2.996, 4.486, 19.377], [-9.124, 7.488, 19.604], [-3.555, 7.486, 19.649], [-2.162, 1.584, 19.626], [-10.252, 5.583, 20.144], [-4.678, 5.588, 20.172], [0.895, 5.592, 20.168], [1.546, 2.642, 20.146], [-5.412, 8.542, 20.163], [-4.015, 2.644, 20.19], [-11.96, 6.728, 20.778], [-6.404, 6.722, 20.78], [-0.832, 6.726, 20.806], [-7.092, 9.618, 20.826], [-5.701, 3.721, 20.854], [-0.131, 3.725, 20.835], [-1.295, 1.829, 21.519], [-8.265, 7.73, 21.495], [-2.688, 7.735, 21.544], [1.728, 5.863, 22.214], [-9.4, 5.829, 22.186], [-3.841, 5.862, 22.233], [-10.095, 8.76, 22.248], [-4.526, 8.748, 22.292], [-3.137, 2.839, 22.3], [-11.105, 6.928, 22.837], [-5.531, 6.923, 22.912], [0.039, 6.941, 22.904], [0.698, 3.996, 22.878], [-6.278, 9.878, 22.885], [-4.872, 3.98, 22.897]]}}, {"contact_face": "(20-1)", "contact_strains_percent": [4.1, -4.7], "area_angstrom2": 98.6, "formula": "C39As27Ga47Nb55Sb24", "electron_barrier_eV": 0.01, "hole_barrier_eV": 0.4, "interface_energy_J_per_m2": 1.49, "rough_electron_barriers_at_the_semiconductors_upper_and_lower_faces_from_the_field_in_its_middle_eV": [-0.05, 0.07], "k_mesh": [4, 2, 1], "largest_force_eV_per_angstrom": 0.051, "relaxation_settled": true, "thickest_mixed_layer_angstrom": 0.4, "contact_atoms": 94, "contact_atoms_over_3.6_angstrom_from_the_semiconductors": 58, "structure_from_the_learned_potential": {"lattice_angstrom": [[4.176, 5.905, 0.0], [-12.527, 5.905, 0.0], [-2.93, 0.798, 37.535]], "species": ["Nb", "Nb", "Nb", "Nb", "Nb", "Nb", "C", "C", "C", "C", "C", "C", "Nb", "Nb", "Nb", "Nb", "Nb", "Nb", "C", "C", "C", "C", "Nb", "Nb", "Nb", "Nb", "Nb", "Nb", "As", "Ga", "As", "Ga", "As", "As", "Sb", "Sb", "Sb", "Ga", "Ga", "Ga", "Ga", "Sb", "As", "Ga", "Ga", "Ga", "As", "As", "As", "Ga", "Ga", "Ga", "Ga", "Ga", "Sb", "Sb", "Sb", "Sb", "As", "Ga", "As", "Ga", "As", "Ga", "As", "Ga", "Ga", "Sb", "Ga", "Sb", "Ga", "Sb", "Ga", "Sb", "As", "Ga", "As", "Ga", "As", "Ga", "As", "Ga", "Ga", "Sb", "Ga", "Sb", "Ga", "Sb", "Ga", "Sb", "As", "Ga", "As", "Ga", "As", "Ga", "As", "Ga", "Ga", "Sb", "Ga", "Sb", "Ga", "Sb", "Ga", "Sb", "As", "As", "As", "Ga", "As", "Ga", "Ga", "Ga", "Ga", "Ga", "Ga", "Sb", "Sb", "Sb", "Ga", "Sb", "As", "As", "Nb", "Ga", "As", "Nb", "Nb", "Nb", "Nb", "Nb", "Nb", "C", "C", "C", "C", "C", "Nb", "Nb", "Nb", "Nb", "Nb", "Nb", "C", "C", "C", "C", "Nb", "Nb", "Nb", "Nb", "Nb", "Nb", "C", "C", "C", "C", "C", "C", "Nb", "Nb", "Nb", "Nb", "Nb", "Nb", "C", "C", "C", "C", "Nb", "Nb", "Nb", "Nb", "Nb", "Nb", "C", "C", "C", "C", "C", "C", "Nb", "Nb", "Nb", "Nb", "Nb", "Nb", "C", "C", "C", "C"], "cartesian_positions_angstrom": [[0.156, 7.006, -17.248], [-6.122, 9.954, -17.237], [-4.728, 4.006, -17.176], [-11.005, 6.972, -17.148], [-5.413, 7.066, -17.169], [0.842, 4.12, -17.13], [-3.026, 2.953, -16.442], [1.874, 5.926, -16.427], [-9.275, 5.9, -16.432], [-4.377, 8.849, -16.44], [-3.684, 5.889, -16.445], [-9.97, 8.856, -16.422], [-8.132, 7.709, -15.921], [-2.592, 7.845, -15.919], [-1.876, 4.721, -15.891], [-8.866, 10.844, -15.869], [-1.173, 1.907, -15.775], [-7.463, 4.84, -15.677], [-6.445, 6.674, -15.112], [-5.673, 3.725, -15.092], [-12.019, 6.719, -15.075], [-0.117, 3.73, -15.06], [-4.73, 5.591, -14.651], [-10.287, 5.592, -14.565], [1.556, 2.602, -14.565], [-3.96, 2.659, -14.535], [0.917, 5.56, -14.488], [-5.427, 8.492, -14.52], [-7.718, 9.474, -13.976], [-1.407, 6.399, -13.773], [-8.262, 4.584, -13.214], [-3.139, 8.203, -13.229], [2.733, 4.538, -13.017], [-2.997, 4.505, -12.985], [-2.086, 1.767, -11.855], [-10.55, 7.278, -11.831], [-6.082, 7.444, -11.738], [0.187, 5.814, -11.66], [-8.566, 11.774, -11.241], [-8.275, 6.026, -11.257], [-4.088, 5.859, -11.116], [-1.948, 7.403, -11.054], [0.021, 4.429, -9.524], [-10.504, 8.861, -9.559], [-6.211, 8.967, -9.542], [-2.076, 3.049, -9.514], [-8.393, 10.227, -9.357], [-8.373, 4.544, -9.293], [-4.14, 4.424, -9.179], [-2.108, 9.169, -9.175], [0.043, 5.767, -7.366], [-8.363, 11.662, -7.306], [-8.367, 5.878, -7.227], [-4.173, 5.873, -7.207], [-2.062, 1.478, -7.377], [-10.484, 7.387, -7.36], [-6.261, 7.437, -7.36], [-2.054, 7.373, -7.269], [-8.351, 4.429, -5.22], [-6.264, 8.96, -5.22], [-4.176, 4.429, -5.22], [-6.264, 3.055, -5.22], [-8.351, 10.334, -5.22], [2.088, 3.055, -5.22], [0.0, 4.429, -5.22], [-2.088, 3.055, -5.22], [-8.351, 5.803, -3.132], [-6.264, 7.381, -3.132], [-4.176, 5.803, -3.132], [-2.088, 7.381, -3.132], [-8.351, 11.708, -3.132], [-10.439, 7.381, -3.132], [0.0, 5.803, -3.132], [-2.088, 1.476, -3.132], [-8.351, 4.429, -1.044], [-6.264, 8.96, -1.044], [-4.176, 4.429, -1.044], [-6.264, 3.055, -1.044], [-8.351, 10.334, -1.044], [2.088, 3.055, -1.044], [0.0, 4.429, -1.044], [-2.088, 3.055, -1.044], [-8.351, 5.803, 1.044], [-6.264, 7.381, 1.044], [-4.176, 5.803, 1.044], [-2.088, 7.381, 1.044], [-8.351, 11.708, 1.044], [-10.439, 7.381, 1.044], [0.0, 5.803, 1.044], [-2.088, 1.476, 1.044], [-8.351, 4.429, 3.132], [-6.264, 8.96, 3.132], [-4.176, 4.429, 3.132], [-6.264, 3.055, 3.132], [-8.351, 10.334, 3.132], [2.088, 3.055, 3.132], [0.0, 4.429, 3.132], [-2.088, 3.055, 3.132], [-8.351, 5.803, 5.22], [-6.264, 7.381, 5.22], [-4.176, 5.803, 5.22], [-2.088, 7.381, 5.22], [-8.351, 11.708, 5.22], [-10.439, 7.381, 5.22], [0.0, 5.803, 5.22], [-2.088, 1.476, 5.22], [0.061, 4.287, 7.158], [-4.296, 4.367, 7.179], [-8.274, 10.338, 7.284], [-2.146, 3.106, 7.27], [-8.339, 4.502, 7.403], [-2.196, 8.937, 7.297], [-10.325, 8.925, 7.348], [-6.167, 8.891, 7.5], [0.001, 5.739, 9.056], [-4.599, 5.821, 9.097], [-8.312, 11.909, 9.131], [-2.261, 7.031, 9.146], [-2.473, 1.801, 9.534], [-10.219, 7.577, 9.675], [-8.273, 5.504, 9.778], [-6.249, 7.655, 9.945], [-5.061, 4.229, 10.95], [0.287, 4.226, 10.982], [-0.239, 1.738, 11.154], [-1.151, 7.715, 11.35], [-8.446, 10.898, 11.576], [-2.966, 3.032, 12.183], [-9.466, 6.084, 12.219], [-4.653, 9.008, 12.313], [-10.257, 8.939, 12.352], [1.618, 5.938, 12.429], [-3.89, 5.95, 12.423], [-2.957, 7.864, 12.833], [-8.505, 7.81, 12.893], [-7.844, 4.886, 12.895], [-2.229, 4.88, 12.934], [-1.398, 1.838, 12.993], [-6.11, 3.814, 13.511], [-0.462, 3.77, 13.64], [-7.49, 9.578, 13.632], [0.35, 0.793, 13.717], [-6.851, 6.69, 13.683], [-1.248, 6.65, 13.72], [-5.662, 8.636, 14.165], [-4.939, 5.644, 14.206], [0.628, 5.679, 14.265], [1.344, 2.704, 14.281], [-3.845, 7.584, 14.9], [-2.399, 1.6, 14.986], [-8.735, 4.564, 15.005], [2.41, 4.603, 15.016], [-9.43, 7.63, 15.047], [-3.152, 4.652, 15.059], [-0.679, 0.555, 15.652], [-6.957, 3.522, 15.576], [-1.374, 3.505, 15.652], [-7.642, 6.46, 15.617], [-8.314, 9.411, 15.634], [-2.094, 6.443, 15.672], [0.385, 2.358, 16.294], [-5.876, 5.278, 16.226], [-0.301, 5.412, 16.275], [-6.564, 8.367, 16.244], [-7.285, 11.27, 16.426], [-1.032, 8.313, 16.409], [0.792, 7.254, 16.995], [-5.475, 10.196, 16.991], [-10.345, 7.268, 17.026], [-4.092, 4.306, 17.011], [-2.26, 3.252, 17.59], [-8.505, 6.209, 17.563], [-9.23, 9.1, 17.718], [-2.969, 6.14, 17.734], [2.584, 6.279, 17.735], [-3.668, 9.229, 17.707], [-1.215, 5.118, 18.34], [-7.463, 8.068, 18.309], [-1.907, 8.058, 18.344], [-8.173, 11.01, 18.36], [-0.501, 2.15, 18.367], [-6.756, 5.096, 18.334], [-0.154, 6.905, 18.994], [-6.412, 9.841, 18.969], [-5.026, 4.052, 19.002], [-11.304, 7.004, 19.006], [0.5, 4.011, 19.146], [-5.748, 6.946, 19.127], [-3.92, 5.89, 19.731], [-10.185, 8.847, 19.71], [1.649, 5.917, 19.714], [-4.604, 8.867, 19.688]]}, "structure_relaxed_in_r2scan": {"lattice_angstrom": [[4.176, 5.905, 0.0], [-12.527, 5.905, 0.0], [-2.989, 0.792, 37.513]], "species": ["Nb", "Nb", "Nb", "Nb", "Nb", "Nb", "C", "C", "C", "C", "C", "C", "Nb", "Nb", "Nb", "Nb", "Nb", "Nb", "C", "C", "C", "C", "Nb", "Nb", "Nb", "Nb", "Nb", "Nb", "As", "Ga", "As", "Ga", "As", "As", "Sb", "Sb", "Sb", "Ga", "Ga", "Ga", "Ga", "Sb", "As", "Ga", "Ga", "Ga", "As", "As", "As", "Ga", "Ga", "Ga", "Ga", "Ga", "Sb", "Sb", "Sb", "Sb", "As", "Ga", "As", "Ga", "As", "Ga", "As", "Ga", "Ga", "Sb", "Ga", "Sb", "Ga", "Sb", "Ga", "Sb", "As", "Ga", "As", "Ga", "As", "Ga", "As", "Ga", "Ga", "Sb", "Ga", "Sb", "Ga", "Sb", "Ga", "Sb", "As", "Ga", "As", "Ga", "As", "Ga", "As", "Ga", "Ga", "Sb", "Ga", "Sb", "Ga", "Sb", "Ga", "Sb", "As", "As", "As", "Ga", "As", "Ga", "Ga", "Ga", "Ga", "Ga", "Ga", "Sb", "Sb", "Sb", "Ga", "Sb", "As", "As", "Nb", "Ga", "As", "Nb", "Nb", "Nb", "Nb", "Nb", "Nb", "C", "C", "C", "C", "C", "Nb", "Nb", "Nb", "Nb", "Nb", "Nb", "C", "C", "C", "C", "Nb", "Nb", "Nb", "Nb", "Nb", "Nb", "C", "C", "C", "C", "C", "C", "Nb", "Nb", "Nb", "Nb", "Nb", "Nb", "C", "C", "C", "C", "Nb", "Nb", "Nb", "Nb", "Nb", "Nb", "C", "C", "C", "C", "C", "C", "Nb", "Nb", "Nb", "Nb", "Nb", "Nb", "C", "C", "C", "C"], "cartesian_positions_angstrom": [[0.166, 6.999, -17.264], [-6.118, 9.943, -17.246], [-4.694, 3.988, -17.162], [-10.97, 6.956, -17.125], [-5.387, 7.093, -17.136], [0.853, 4.129, -17.122], [-2.976, 2.96, -16.45], [1.899, 5.915, -16.427], [-9.252, 5.91, -16.427], [-4.351, 8.837, -16.421], [-3.66, 5.903, -16.453], [-9.948, 8.858, -16.426], [-8.11, 7.721, -15.899], [-2.528, 7.862, -15.9], [-1.84, 4.743, -15.88], [-8.818, 10.85, -15.868], [-1.16, 1.911, -15.74], [-7.464, 4.83, -15.691], [-6.394, 6.676, -15.149], [-5.632, 3.747, -15.141], [-11.974, 6.729, -15.096], [-0.093, 3.751, -15.085], [-4.714, 5.58, -14.665], [-10.262, 5.582, -14.574], [1.57, 2.613, -14.569], [-3.902, 2.67, -14.531], [0.968, 5.573, -14.465], [-5.436, 8.513, -14.504], [-7.751, 9.45, -13.936], [-1.364, 6.446, -13.782], [-8.231, 4.569, -13.214], [-3.198, 8.121, -13.204], [2.752, 4.506, -12.984], [-2.991, 4.545, -12.969], [-2.194, 1.74, -11.904], [-10.556, 7.29, -11.822], [-6.084, 7.436, -11.704], [0.142, 5.747, -11.634], [-8.592, 11.825, -11.248], [-8.285, 6.03, -11.261], [-4.102, 5.815, -11.08], [-1.977, 7.377, -11.046], [-0.004, 4.412, -9.488], [-10.512, 8.866, -9.562], [-6.237, 8.988, -9.538], [-2.111, 3.04, -9.555], [-8.412, 10.261, -9.354], [-8.384, 4.544, -9.289], [-4.161, 4.4, -9.129], [-2.125, 9.157, -9.178], [0.036, 5.766, -7.36], [-8.372, 11.666, -7.299], [-8.37, 5.88, -7.226], [-4.183, 5.88, -7.194], [-2.072, 1.48, -7.394], [-10.486, 7.39, -7.36], [-6.268, 7.446, -7.367], [-2.06, 7.373, -7.269], [-8.351, 4.429, -5.22], [-6.264, 8.96, -5.22], [-4.176, 4.429, -5.22], [-6.264, 3.055, -5.22], [-8.351, 10.334, -5.22], [2.088, 3.055, -5.22], [0.0, 4.429, -5.22], [-2.088, 3.055, -5.22], [-8.351, 5.803, -3.132], [-6.264, 7.381, -3.132], [-4.176, 5.803, -3.132], [-2.088, 7.381, -3.132], [-8.351, 11.708, -3.132], [-10.439, 7.381, -3.132], [0.0, 5.803, -3.132], [-2.088, 1.476, -3.132], [-8.351, 4.429, -1.044], [-6.264, 8.96, -1.044], [-4.176, 4.429, -1.044], [-6.264, 3.055, -1.044], [-8.351, 10.334, -1.044], [2.088, 3.055, -1.044], [0.0, 4.429, -1.044], [-2.088, 3.055, -1.044], [-8.351, 5.803, 1.044], [-6.264, 7.381, 1.044], [-4.176, 5.803, 1.044], [-2.088, 7.381, 1.044], [-8.351, 11.708, 1.044], [-10.439, 7.381, 1.044], [0.0, 5.803, 1.044], [-2.088, 1.476, 1.044], [-8.351, 4.429, 3.132], [-6.264, 8.96, 3.132], [-4.176, 4.429, 3.132], [-6.264, 3.055, 3.132], [-8.351, 10.334, 3.132], [2.088, 3.055, 3.132], [0.0, 4.429, 3.132], [-2.088, 3.055, 3.132], [-8.351, 5.803, 5.22], [-6.264, 7.381, 5.22], [-4.176, 5.803, 5.22], [-2.088, 7.381, 5.22], [-8.351, 11.708, 5.22], [-10.439, 7.381, 5.22], [0.0, 5.803, 5.22], [-2.088, 1.476, 5.22], [0.082, 4.272, 7.134], [-4.3, 4.358, 7.166], [-8.263, 10.328, 7.274], [-2.137, 3.104, 7.287], [-8.347, 4.505, 7.389], [-2.214, 8.921, 7.315], [-10.303, 8.902, 7.376], [-6.168, 8.881, 7.494], [0.005, 5.742, 9.02], [-4.607, 5.802, 9.092], [-8.294, 11.909, 9.128], [-2.265, 7.01, 9.175], [-2.515, 1.826, 9.542], [-10.201, 7.545, 9.692], [-8.242, 5.449, 9.781], [-6.253, 7.648, 9.926], [-5.207, 4.276, 10.944], [0.277, 4.222, 10.957], [-0.284, 1.726, 11.147], [-1.092, 7.738, 11.319], [-8.471, 10.921, 11.575], [-2.979, 3.061, 12.142], [-9.428, 6.081, 12.182], [-4.658, 9.013, 12.311], [-10.243, 8.931, 12.345], [1.603, 5.967, 12.376], [-3.902, 5.951, 12.405], [-2.983, 7.863, 12.842], [-8.502, 7.813, 12.901], [-7.852, 4.887, 12.917], [-2.233, 4.894, 12.939], [-1.42, 1.866, 12.983], [-6.098, 3.821, 13.502], [-0.444, 3.785, 13.643], [-7.48, 9.598, 13.616], [0.318, 0.782, 13.676], [-6.823, 6.7, 13.675], [-1.243, 6.671, 13.695], [-5.667, 8.634, 14.178], [-4.932, 5.65, 14.223], [0.632, 5.711, 14.247], [1.338, 2.7, 14.262], [-3.827, 7.596, 14.863], [-2.391, 1.604, 14.95], [-8.75, 4.557, 14.975], [2.451, 4.632, 14.948], [-9.434, 7.63, 15.02], [-3.139, 4.658, 15.026], [-0.685, 0.577, 15.647], [-6.963, 3.531, 15.576], [-1.366, 3.511, 15.626], [-7.632, 6.469, 15.598], [-8.328, 9.405, 15.629], [-2.097, 6.447, 15.654], [0.393, 2.346, 16.244], [-5.879, 5.271, 16.196], [-0.302, 5.439, 16.247], [-6.578, 8.392, 16.218], [-7.308, 11.27, 16.432], [-1.047, 8.316, 16.422], [0.78, 7.261, 16.982], [-5.496, 10.199, 16.983], [-10.358, 7.269, 17.017], [-4.098, 4.316, 16.989], [-2.256, 3.259, 17.531], [-8.52, 6.209, 17.516], [-9.246, 9.081, 17.714], [-2.98, 6.127, 17.701], [2.567, 6.291, 17.728], [-3.69, 9.245, 17.688], [-1.232, 5.119, 18.315], [-7.49, 8.07, 18.299], [-1.935, 8.06, 18.326], [-8.202, 11.009, 18.347], [-0.531, 2.142, 18.339], [-6.784, 5.099, 18.312], [-0.191, 6.887, 18.978], [-6.452, 9.835, 18.973], [-5.056, 4.07, 18.971], [-11.335, 7.014, 18.996], [0.46, 3.997, 19.14], [-5.781, 6.95, 19.116], [-3.951, 5.886, 19.698], [-10.227, 8.833, 19.688], [1.607, 5.911, 19.688], [-4.634, 8.872, 19.663]]}}], "notes_on_the_results": {"notes": ["in cell 2 the two interfaces together are rich in the semiconductor's anions, as the search could choose among a face's endings and add atoms; a real contact with fewer to draw on could have another barrier", "at electron barriers under 0.19 eV the Fermi level is inside r²SCAN's own conduction band, whose electrons may hold the barrier up", "the search could add or remove atoms at the chemical potentials given, as if from a reservoir, and the interface energy includes what that gained; had the two crystals been their only source, with pure elements left over or the alloy's proportions shifted, the same cells would give 1.98 J/m², or less if those elements reacted in turn"]}, "run_times": ["structure search with the learned potential PET-MAD, 3 runs (113 to 216 atoms): 649 to 1,013 s each on 16 vCPUs (AMD EPYC).", "r²SCAN relaxation in our DFT code (216 atoms): 208 s on 60 vCPUs (AMD EPYC).", "r²SCAN single point in our DFT code (216 atoms): 456 s on 60 vCPUs (Intel Xeon).", "r²SCAN relaxation in our DFT code (192 atoms): 490 s on 16 vCPUs (AMD EPYC).", "r²SCAN single point in our DFT code (192 atoms): 108 s on 60 vCPUs (AMD EPYC)."]}